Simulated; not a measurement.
{"formula": "Cs2TlLaO4", "space_group": "I-4", "property": "orbital make-up of the electronic states", "method": {"name": "r²SCAN+rVV10, with Löwdin's projections of the states", "program": "our DFT code", "known_error": "In our tests on 61 crystals, our DFT code and VASP agreed within 0.05 eV on a centre and 1 point on a share nine times in ten, but another choice of orbitals often changes a share by 10 to 60% of itself, and typically moves a centre by 0.1 eV, or by 0.3 for an early metal's d and 0.7 for a metal's p."}, "notes": ["Our DFT code projects the states on free atoms' orbitals, made orthogonal by Löwdin's method, and our own script averages over energy, so counts and shares are approximate.", "A shell's centre is the mean energy of the middle 80% of its filled states, over all its element's atoms, and its marks are the means around their 10% and 90% points. Its count includes its share of the bonds, so a formally empty shell has one too.", "What a shell has below the lowest energy that is counted, as in the 2s bands of N, O and F, is left out, so its count can be short.", "Energies are from the valence-band top, and states are counted down to −12 eV, or −17 for Cs 5p and Tl 6s. A shell may have gaps between its marks, so its centre is a mean and needn't be a level. Weight in a distant band can pull a mark far out, and the centre too.", "The shares of the highest filled and the lowest empty state are means over any states that are degenerate with them. Those within 0.3 eV can differ, since a flatter band nearby can outweigh that state.", "The empty d shell of Cs isn't projected on, so the other atoms' shares take in part of that weight.", "The d shell of La is wide enough to take in part of the neighbours' states, so its weight in the filled states can be too high.", "The f shell of La is empty in the free atom, so its count is mixed in from other states, and its weight in the filled states depends much on the projection.", "These states are calculated without spin–orbit coupling, which would split Cs 5p and Tl 6p.", "The remaining notes are on the crystal's structure and ground state.", "The gap in r²SCAN+rVV10 is typically 20 to 30% too narrow, by our tests."], "caution": "Some of these results are doubtful; see the notes after them.", "values": {"filled_shells": {"Cs 5p": {"electrons_per_atom": 5.9, "centre_eV": -7.33, "lower_mark_eV": -7.8, "upper_mark_eV": -6.7}, "Tl 6s": {"electrons_per_atom": 0.9, "centre_eV": -4.68, "lower_mark_eV": -7.5, "upper_mark_eV": -4.5}, "Tl 6p": {"electrons_per_atom": 0.9, "centre_eV": -2.09, "lower_mark_eV": -5.9, "upper_mark_eV": -1.3}, "La 5d": {"electrons_per_atom": 1.4, "centre_eV": -1.63, "lower_mark_eV": -5.2, "upper_mark_eV": -0.7}, "La 4f": {"electrons_per_atom": 0.2, "centre_eV": -1.08, "lower_mark_eV": -3.0, "upper_mark_eV": -0.4}, "O 2p": {"electrons_per_atom": 4.9, "centre_eV": -1.1, "lower_mark_eV": -3.0, "upper_mark_eV": -0.3}}, "shares_within_0.3_eV_of_the_valence_band_top_percent": {"O 2p": 88, "La 5d": 2, "La 4f": 1, "the rest": 9}, "shares_within_0.3_eV_of_the_conduction_band_bottom_percent": {"O 2p": 29, "Tl 6s": 17, "La 5d": 2, "La 4f": 1, "the rest": 51}, "shares_of_the_highest_filled_state_percent": {"O 2p": 88, "La 5d": 1, "La 4f": 1, "the rest": 9}, "shares_of_the_lowest_empty_state_percent": {"O 2p": 27, "Tl 6s": 14, "La 5d": 1, "La 4f": 1, "the rest": 57}}, "structure": {"cell": {"a": 6.622, "c": 8.391}, "sites": [["Cs", "2a", 0, 0, 0], ["Cs", "2c", 0, 0.5, 0.25], ["Tl", "2b", 0, 0, 0.5], ["La", "2d", 0, 0.5, 0.75], ["O", "8g", 0.155, 0.2455, 0.6161]], "relaxed_in": "r²SCAN+rVV10", "starting_structure": "a calculated one from the Alexandria database"}, "ground_state": {"method": "r²SCAN+rVV10", "program": "our DFT code", "energy_above_hull_meV_per_atom": 82, "magnetic_order": "none"}, "notes_on_the_results": {"notes": ["The highest energy at which Cs 5p holds most of the states is −6.80 eV, and the next band begins 1.75 eV above that.", "The rest of the states lies in shells that aren't named, such as most elements' outer s, or in no orbital, as between the atoms. At the conduction-band bottom it is so large that the named shells are a poor description. Most metals' empty p shells aren't projected on, so their neighbours' counts and shares take in part of that weight."]}, "run_times": {"this_property": ["Our DFT code, r²SCAN+rVV10 single point with density of states (8 atoms, 6×6×6 k-mesh, 12×12×12 k-mesh for the density of states): 37 s on 16 vCPUs (Intel Xeon)."]}}